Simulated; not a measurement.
{"formula": "Sr2AuO3", "space_group": "Immm", "property": "electric field gradients and quadrupole couplings", "method": {"name": "r²SCAN", "program": "dft", "known_error": "These runs use's own PAW data, which differ from the ground state's."}, "notes": ["The gradients are for atoms at rest. Vzz is the tensor's principal value of largest size. A coupling is the size of eQVzz/h, for the isotope's tabulated quadrupole moment Q (Stone, IAEA, INDC(NDS)-0833, 2021). A site's number counts its element's sites in the structure's order.", "Spin–orbit coupling is left out, which can move the gradients at and beside Au. In our tests it moved some heavy elements' by next to nothing, and Bi's in Bi₂Se₃ by over half."], "caution": "Some of these results are doubtful; see the notes after them.", "structure": {"cell": {"a": 3.494, "b": 4.316, "c": 12.733}, "sites": [["Sr", "4i", 0, 0, 0.3532], ["Au", "2a", 0, 0, 0], ["O", "2d", 0.5, 0, 0.5], ["O", "4i", 0, 0, 0.163]], "relaxed_in": "r²SCAN", "starting_structure": "a calculated one from the Alexandria database"}, "values": {"sites": {"Sr": {"Vzz_1e21_V_per_m2": -5.72, "asymmetry": 0.03, "isotope": "87Sr", "quadrupole_coupling_size_MHz": 42.2, "highest_NQR_line_MHz": 7.03}, "Au": {"Vzz_1e21_V_per_m2": 39.4, "asymmetry": 0.25, "Vzz_axis": "along a", "isotope": "197Au", "quadrupole_coupling_size_MHz": 521, "highest_NQR_line_MHz": 263}, "O1": {"Vzz_1e21_V_per_m2": 15.5, "asymmetry": 0.11, "isotope": "17O", "quadrupole_coupling_size_MHz": 9.61, "highest_NQR_line_MHz": 2.88}, "O2": {"Vzz_1e21_V_per_m2": 9.46, "asymmetry": 0.05, "isotope": "17O", "quadrupole_coupling_size_MHz": 5.85, "highest_NQR_line_MHz": 1.76}}}, "ground_state": {"method": "r²SCAN", "program": "dft", "energy_above_hull_meV_per_atom": 81, "magnetic_order": "none", "kind_of_order_is_decided_in_this_method": false}, "notes_on_the_results": {"notes": ["By Löwdin's projections in the DFT code, Au's d orbitals hold 9.29 electrons, and dxy + dx²−y² − (dxz + dyz)/2 − dz² is −0.30, with z along the axis of Vzz. These counts move charge from anions to cations, so they compare only between sites with like neighbours, and to about 0.03 electron. A positive imbalance makes Vzz more positive, but uneven p orbitals, which aren't counted, often outweigh it.", "The gradient at Au is less sure than the known error says. Those of linear gold(I) were 11 to 38% too small, and those of square-planar gold(III) up to 1.9 mm/s off, most of all where the measured one is near zero.", "At Sr, O1 and O2, a coarser mesh of k-points may change the gradient by up to a quarter, or by 0.04 × 10²¹ V/m² where it is small."]}, "run_times": {"this_property": ["r²SCAN single point with electric field gradients (6 atoms, 4,500 k-points): 60 s on 4 vCPUs (Intel Xeon).", "r²SCAN single point with electric field gradients on a coarser k-mesh as a check (6 atoms, 1,875 k-points): 19 s on 4 vCPUs (Intel Xeon).", "r²SCAN single point (6 atoms, 972 k-points): 15 s on 4 vCPUs (AMD EPYC).", "Together these used 6.3 vCPU-minutes."]}}